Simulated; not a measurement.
{"formula": "C28H20N2", "space_group": "P-1", "property": "orbital make-up of the electronic states", "method": {"name": "r²SCAN+rVV10, with Löwdin's projections of the states", "program": "our DFT code", "known_error": "In our tests on 61 crystals, our DFT code and VASP agreed within 0.05 eV on a centre and 1 point on a share nine times in ten, but another choice of orbitals often changes a share by 10 to 60% of itself, and typically moves a centre by 0.1 eV, or by 0.3 for an early metal's d and 0.7 for a metal's p."}, "notes": ["Our DFT code projects the states on free atoms' orbitals, made orthogonal by Löwdin's method, and our own script averages over energy, so counts and shares are approximate.", "A shell's centre is the mean energy of the middle 80% of its filled states, over all its element's atoms, and its marks are the means around their 10% and 90% points. Its count includes its share of the bonds, so a formally empty shell has one too.", "Energies are from the valence-band top, and states are counted down to −12 eV. A shell may have gaps between its marks, so its centre is a mean and needn't be a level. Weight in a distant band can pull a mark far out, and the centre too.", "The shares of the highest filled and the lowest empty state are means over any states that are degenerate with them. Those within 0.3 eV can differ, since a flatter band nearby can outweigh that state.", "The rest of the states lies in shells that aren't named, such as most elements' outer s, or in no orbital, as between the atoms."], "caution": "Some of these results are doubtful; see the notes after them.", "structure": {"cell": {"a": 6.746, "b": 8.821, "c": 9.249, "alpha": 67.18, "beta": 68.7, "gamma": 75.74}, "sites": [["C", "2i", 0.0302, 0.0559, 0.263], ["C", "2i", 0.0402, 0.6671, 0.9246], ["C", "2i", 0.0688, 0.838, 0.8509], ["C", "2i", 0.0957, 0.394, 0.1245], ["C", "2i", 0.1335, 0.562, 0.0494], ["C", "2i", 0.169, 0.1146, 0.3074], ["C", "2i", 0.1994, 0.2782, 0.2406], ["C", "2i", 0.2432, 0.6176, 0.2519], ["C", "2i", 0.2679, 0.6303, 0.0968], ["C", "2i", 0.3222, 0.6685, 0.4681], ["C", "2i", 0.3096, 0.2063, 0.7382], ["C", "2i", 0.3768, 0.6808, 0.3033], ["C", "2i", 0.4564, 0.7195, 0.5193], ["C", "2i", 0.4344, 0.2505, 0.8023], ["H", "2i", 0.0011, 0.9272, 0.3199], ["H", "2i", 0.112, 0.5552, 0.3507], ["H", "2i", 0.1711, 0.8848, 0.887], ["H", "2i", 0.1782, 0.6166, 0.5567], ["H", "2i", 0.1587, 0.1592, 0.8184], ["H", "2i", 0.251, 0.0306, 0.3953], ["H", "2i", 0.3048, 0.3209, 0.277], ["H", "2i", 0.3918, 0.7006, -0.0028], ["H", "2i", 0.3811, 0.235, 0.932], ["H", "2i", 0.414, 0.7092, 0.6475], ["N", "2i", 0.3595, 0.2206, 0.5798]], "relaxed_in": "r²SCAN+rVV10", "starting_structure": "a measured one from the Crystallography Open Database"}, "values": {"filled_shells": {"C 2p": {"electrons_per_atom": 2.8, "centre_eV": -5.29, "lower_mark_eV": -9.9, "upper_mark_eV": -1.6}, "H 1s": {"electrons_per_atom": 0.7, "centre_eV": -6.35, "lower_mark_eV": -10.3, "upper_mark_eV": -3.5}, "N 2p": {"electrons_per_atom": 3.6, "centre_eV": -3.87, "lower_mark_eV": -9.8, "upper_mark_eV": -1.3}}, "shares_within_0.3_eV_of_the_valence_band_top_percent": {"C 2p": 95, "N 2p": 3, "H 1s": 1, "the rest": 1}, "shares_within_0.3_eV_of_the_conduction_band_bottom_percent": {"C 2p": 90, "N 2p": 6, "H 1s": 1, "the rest": 3}, "shares_of_the_highest_filled_state_percent": {"C 2p": 95, "N 2p": 3, "H 1s": 1, "the rest": 1}, "shares_of_the_lowest_empty_state_percent": {"C 2p": 89, "N 2p": 7, "H 1s": 2, "the rest": 3}}, "ground_state": {"method": "r²SCAN+rVV10", "program": "our DFT code", "energy_above_hull_meV_per_atom": 199, "magnetic_order": "none"}, "notes_on_the_results": {"notes": ["What a shell has below the lowest energy that is counted, as in the 2s bands of N, O and F, is left out, so its count can be short. That limit may run through a band here, so the marks and centres of H 1s may depend on it.", "The remaining notes are on the crystal's structure and ground state.", "Its volume ends 7% smaller than in the measured structure from which it began. The calculation leaves out thermal and zero-point expansion.", "In our tests on crystals of molecules, so narrow a gap in r²SCAN+rVV10 was typically 25 to 40% narrower than HSE06's, which may itself be too narrow."]}, "run_times": {"this_property": ["Our DFT code, r²SCAN+rVV10 single point with density of states (50 atoms, 36 k-points, 441-point k-mesh for the density of states): 93 s on 16 vCPUs (AMD EPYC)."]}}